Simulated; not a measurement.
{"formula": "Mn6RhPt", "space_group": "P4/mmm", "property": "relaxed structure and formation energy", "method": {"name": "r²SCAN", "program": "dft", "known_error": "On magnetic metals in our tests, it missed measured formation enthalpies by 0.08 eV per atom and volumes by 2% on average. Its competing phases and elements may have used any of our builds. Put on one zero, their energies agreed within 0.13 meV per atom in nine of ten, but about one magnetic run in fifty ended in another state."}, "notes": ["A learned potential took the relaxation's first steps, and DFT finished it. No distortion of lower symmetry was looked for, except any that an order of spins or orbitals brings, so the crystal may be unstable against one.", "The values with spin–orbit coupling rest on a further run, with no atom moved and the spins started along c. All the others leave it out.", "The hull is built from a list of measured and predicted phases of these elements, in the same method. Most of those were relaxed by a learned potential and then loosely by DFT, which in a few left the potential's cell as it was.", "In our tests the cohesive energies of 22 transition metals missed by 0.4 eV per atom on average, and a compound carries its elements' errors in proportion.", "The states at the Fermi level are averaged over about 0.1 eV.", "A label such as Mn1 counts that element's sites, in the structure's order.", "The formation energy is relative to antiferromagnetic δ-Mn (lower in r²SCAN than its usual form), fcc Rh and fcc Pt.", "Our list of phases has no other structure of this formula, so none was compared.", "The relaxed crystal is itself among the listed phases, one from the Materials Project.", "r²SCAN can give a metal moments that are too large, or that the real one lacks, and can choose the wrong order.", "r²SCAN's large moments on Mn made several metals' volumes over 5% too large in our tests."], "caution": "Some of these results are doubtful; see the notes after them.", "structure": {"cell": {"a": 3.842, "c": 7.692}, "sites": [["Mn", "1a", 0, 0, 0], ["Mn", "1b", 0, 0, 0.5], ["Mn", "4i", 0, 0.5, 0.2472], ["Rh", "1c", 0.5, 0.5, 0], ["Pt", "1d", 0.5, 0.5, 0.5]], "relaxed_in": "r²SCAN", "before_relaxation": {"source": "a calculated one from the Materials Project", "space_group": "P4/mmm", "cell": {"a": 3.855, "c": 7.66}, "sites": [["Mn", "1a", 0, 0, 0], ["Mn", "1b", 0, 0, 0.5], ["Mn", "4i", 0, 0.5, 0.2469], ["Rh", "1c", 0.5, 0.5, 0], ["Pt", "1d", 0.5, 0.5, 0.5]]}}, "values": {"formation_energy_eV_per_atom": -0.391, "energy_above_hull_meV_per_atom": 14, "cohesive_energy_eV_per_atom": 4.2, "band_gap_eV": 0.0, "states_at_fermi_level_per_eV_per_atom": 0.38, "unenhanced_sommerfeld_coefficient_mJ_per_K2_per_mol_of_atoms": 0.91, "density_g_per_cm3": 9.18, "volume_Å3_per_atom": 14.19, "magnetic_order": "ferrimagnetic", "kind_of_order_is_decided_in_this_method": true, "net_moment_μB_per_formula_unit": 7.13, "formation_energy_with_spin_orbit_eV_per_atom": -0.388, "band_gap_with_spin_orbit_eV": 0.0, "states_at_fermi_level_with_spin_orbit_per_eV_per_atom": 0.39, "dimensions_of_bonding": 3, "is_polar": false, "nearest_neighbours_Å": {"Mn–Mn": 2.7, "Mn–Rh": 2.7, "Mn–Pt": 2.72}, "neighbours": {"Mn1": "8 Mn at 2.70 Å and 4 Rh at 2.72 Å [cuboctahedron]", "Mn2": "4 Pt at 2.72 Å and 8 Mn at 2.73 Å [cuboctahedron]", "Mn3": "8 Mn (2 at 2.70, 4 at 2.72 and 2 at 2.73 Å), 2 Rh at 2.70 Å and 2 Pt at 2.73 Å [cuboctahedron]", "Rh": "12 Mn (8 at 2.70 and 4 at 2.72 Å) [cuboctahedron]", "Pt": "12 Mn (4 at 2.72 and 8 at 2.73 Å) [cuboctahedron]"}, "shortest_distances_of_other_pairs_Å": {"Rh–Rh": 3.84, "Pt–Pt": 3.84, "Rh–Pt": 3.85}, "lowest_mixture_of_other_formulas": [{"formula": "Mn3Pt", "space_group": "I4/mmm", "share_of_atoms": 0.5, "formation_energy_eV_per_atom": -0.479, "structure_is_by_analogy": true}, {"formula": "Mn3Rh", "space_group": "Pm-3m", "share_of_atoms": 0.5, "formation_energy_eV_per_atom": -0.331, "structure_is_from": "the Materials Project"}], "energy_above_that_mixture_meV_per_atom": 14}, "notes_on_the_results": {"notes": ["A non-collinear magnetic order, of which none was calculated, is likely to be lower.", "In its magnetic order, a distortion strains the crystal by up to 0.3%, which is averaged out in the structure that is given."]}, "run_times": {"relaxation_and_ground_state": ["The learned potential PET-OMat, first guess at the structure, which DFT may not use (8 atoms): 10 s on 4 vCPUs (AMD EPYC).", "r²SCAN single point, 40 runs (spin-polarised): from 7 s (8 atoms, 392 k-points, light settings) to 1.7 min (16 atoms, 200 k-points, light settings) on 4 vCPUs, summing to 17 min.", "r²SCAN single point, 2 runs (16 atoms, 192 k-points, spin-polarised, light settings): 15 to 25 s each on 16 vCPUs (AMD EPYC).", "r²SCAN relaxation, 12 runs (spin-polarised): from 22 s (8 atoms, 288 k-points, 4 steps) to 3.9 min (16 atoms, 150 k-points, 13 steps) on 4 vCPUs, summing to 12 min.", "r²SCAN relaxation, 4 runs (spin-polarised): from 21 s (8 atoms, 800 k-points, 4 steps) to 40 s (16 atoms, 196 k-points, 5 steps) on 16 vCPUs (AMD EPYC), summing to 1.9 min.", "r²SCAN single point (8 atoms, 392 k-points, spin-polarised, light settings): 23 s on 4 vCPUs (Intel Xeon 6975P-C).", "r²SCAN single point with band energies (8 atoms, 800 k-points, bands at 304 k-points, spin-polarised): 48 s on 4 vCPUs (Intel Xeon 6975P-C).", "r²SCAN single point with density of states (8 atoms, 160 k-points, 1,280-point k-mesh for the density of states, spin-polarised): 32 s on 4 vCPUs (Intel Xeon 6975P-C).", "r²SCAN+SOC single point with density of states (8 atoms, 160 k-points, 1,280-point k-mesh for the density of states): 1.9 min on 16 vCPUs (AMD EPYC).", "Together these used 3.3 vCPU-hours."]}}